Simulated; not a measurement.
{"formula": "Ag2Cu(NO3)4", "space_group": "P-1", "property": "vacancy", "of": {"defect": "N vacancy", "site": ["N", "2i", 0.0915, 0.3436, 0.778], "charge": 0}, "method": {"name": "r²SCAN supercell, relaxed in a fixed cell", "program": "dft", "known_error": "In 25 pure metals the vacancy's energy was 0.3 eV from the measured one on average and up to 1.1 eV off, and five vacancies other than O's in compounds with a gap were 0.2 to 1.1 eV too low; no alloy or metallic compound was checked, and of magnetic compounds only two oxides, whose O vacancies were 0.3 and 0.9 eV too high."}, "notes": ["It is in a ferromagnetic supercell of 114 atoms that repeats every 11.2 Å.", "In the compound the chemical potential of N is at most its element's, and wherever it is lower, the vacancy costs less by as much.", "Only the neutral defect was calculated, though in a crystal with a gap a charged one may cost less.", "An element's sites are numbered in the order in which the structure lists them.", "The remaining notes are on the crystal's structure and ground state.", "r²SCAN can choose the wrong magnetic order, or give one to a crystal that really has none."], "caution": "Some of these results are doubtful; see the notes after them.", "values": {"formation_energy_with_its_atom_put_in_its_element_eV": 2.28, "the_same_with_no_atom_moved_eV": 6.82, "element_as": "N₂ molecules", "change_of_net_moment_muB": 1.0}, "structure": {"cell": {"a": 7.549, "b": 8.035, "c": 8.623, "alpha": 66.06, "beta": 87.53, "gamma": 86.49}, "sites": [["Ag", "2i", 0.0552, 0.7965, 0.5321], ["Ag", "2i", 0.4263, 0.291, -0.0137], ["Cu", "1a", 0, 0, 0], ["Cu", "1h", 0.5, 0.5, 0.5], ["N", "2i", 0.0915, 0.3436, 0.778], ["N", "2i", 0.2253, 0.8489, 0.8369], ["N", "2i", 0.2946, 0.4026, 0.2978], ["N", "2i", 0.3975, 0.8664, 0.3085], ["O", "2i", 0.0344, 0.6789, 0.2959], ["O", "2i", 0.0967, 0.9168, 0.7406], ["O", "2i", 0.1393, 0.215, 0.9223], ["O", "2i", 0.1787, 0.4814, 0.7257], ["O", "2i", 0.2183, 0.8588, 0.9814], ["O", "2i", 0.2297, 0.4057, 0.1686], ["O", "2i", 0.2382, 0.311, 0.4436], ["O", "2i", 0.2933, 1.0008, 0.2657], ["O", "2i", 0.3582, 0.728, 0.448], ["O", "2i", 0.3559, 0.7733, 0.7987], ["O", "2i", 0.4294, 0.5005, 0.2831], ["O", "2i", 0.466, 0.1431, 0.7715]], "relaxed_in": "r²SCAN", "starting_structure": "a calculated one from the Materials Project"}, "ground_state": {"method": "r²SCAN", "program": "dft", "energy_above_hull_meV_per_atom": 0, "magnetic_order": "ferromagnetic", "kind_of_order_is_decided_in_this_method": false}, "notes_on_the_results": {"notes": ["Those differ slightly, which adds to the error of any difference between the runs, and can by itself fail a check.", "Of the sites that DFT relaxed, the cheapest is N1.", "Relaxing moves the nearest atoms: 3 O by between 1.11 Å inwards and 0.04 Å outwards. The distances that shorten by 0.4 Å or more, to under 3.6 Å, are 1 O–O from 2.18 to 1.29 Å, 1 O–O from 2.18 to 1.42 Å, 1 Ag–O from 4.27 to 3.04 Å and 1 O–O from 3.94 to 3.35 Å.", "The crystal's gap in r²SCAN is 1.31 eV, and the vacancy leaves no level deep in it, and no free electrons or holes.", "A learned potential (PET-OMat) gave DFT its first guesses. It also pushed the atoms around this vacancy to look for other minima, and the lowest that it reached in that way led DFT to a higher form. 18 further starting structures for DFT, on three of the sites, had a new bond between two of the vacancy's anions, or one anion moved into the empty site. Those gave no clearly lower form. Also relaxed: N1 from the undistorted crystal, 0.02 eV higher (its largest move is O's 1.14 Å and its shortest new contact is O–O at 1.28 Å); N1 from a pushed guess, 0.06 eV higher (its largest move is O's 1.17 Å and its shortest new contact is O–O at 1.29 Å); N4 from its first guess, 0.06 eV higher (its largest move is O's 1.01 Å and its shortest new contact is O–O at 1.28 Å); N4 from a pushed guess, 0.09 eV higher; N2 from its first guess, 0.11 eV higher; N3 from its first guess, 0.14 eV higher; N3 from a pushed guess, 0.20 eV higher; N2 from a starting structure with an anion in the empty site, 0.26 eV higher; N1 from a starting structure with an anion in the empty site, 0.28 eV higher; N2 from a pushed guess, 0.28 eV higher; N2 from the undistorted crystal, 0.35 eV higher; N4 from a starting structure with bonded anions, 0.40 eV higher; and 9 more.", "The remaining notes are on the crystal's structure and ground state.", "The magnetic order is undecided, since the lowest states are too close to rank with confidence.", "The gap depends on the order: in r²SCAN and on the same k-points, another state, with opposed spins and no net moment, has a gap that is 0.10 eV wider.", "Without a U, the gap in r²SCAN of a compound with moments on an open d shell can be several times too narrow."]}, "run_times": {"this_property": ["The learned potential PET-OMat, relaxations of a supercell with a vacancy (113 atoms, 4 defect positions): 5.6 min on 16 vCPUs (Intel Xeon).", "r²SCAN relaxation in a fixed cell, 29 runs (6 k-points, spin-polarised): from 1.8 min (113 atoms, 11 steps) to 11 min (113 atoms, 18 steps) on 16 vCPUs, summing to 1.8 h.", "r²SCAN single point, 10 runs (spin-polarised): from 25 s (38 atoms, 18 k-points) to 4.3 min (113 atoms, 12 k-points) on 16 vCPUs, summing to 22 min.", "r²SCAN single point, 3 runs (113 atoms, 6 k-points, spin-polarised): 7.1 to 10 min each on 16 vCPUs (Intel Xeon), summing to 25 min.", "r²SCAN relaxation in a fixed cell, with its SCF unconverged (113 atoms, 6 k-points, spin-polarised): 13 min on 16 vCPUs (Intel Xeon).", "r²SCAN relaxation in a fixed cell (113 atoms, 6 k-points, spin-polarised, 21 steps): 2.8 h on 32 vCPUs (Intel Xeon).", "r²SCAN relaxation in a fixed cell (113 atoms, 6 k-points, spin-polarised, 20 steps): 61 min on 16 vCPUs (Intel Xeon).", "Together these used 151 vCPU-hours.", "Its runs, timed or not, include those on the perfect crystal, but not any shared ones behind its element's energy."]}}